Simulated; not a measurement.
{"formula": "C5H5AgO4", "space_group": "C2/c", "property": "spin–orbit splittings at the band edges", "method": {"name": "r²SCAN with spin–orbit coupling", "program": "dft", "known_error": "In our tests on 11 semiconductors with no atom heavier than tellurium, r²SCAN's split-off energies were typically 5% under the measured ones (in Carrier and Wei, arXiv:cond-mat/0403409), while its gaps are usually too narrow, and its spin splittings have had only one test against measurement (Sakano et al., arXiv:1205.3005)."}, "notes": ["The bands, and so the gap, were made self-consistent with spin–orbit coupling, with no atom moved.", "The crystal has an inversion, which with time reversal keeps every level twofold, so no band's spins are split.", "Coordinates of k are in the reciprocal axes of the conventional cell.", "The remaining notes are on the crystal's structure and ground state.", "r²SCAN+rVV10 puts Cu's and Ag's filled d levels too high, so such a compound's gap is typically 0.6 to 1.1 eV too narrow, and can close."], "values": {"r²SCAN_gap_without_the_coupling_eV": 3.15, "r²SCAN_gap_with_the_coupling_eV": 3.13, "valence_top_at": "near k = (0.17, 0.5, 0)", "conduction_bottom_at": "Γ", "valence_spin_splitting_meV": 0, "valence_spin_splitting_coefficient_α_eV_Å": 0, "conduction_spin_splitting_meV": 0, "conduction_spin_splitting_coefficient_α_eV_Å": 0}, "structure": {"cell": {"a": 23.092, "b": 5.409, "c": 9.851, "beta": 104.58}, "sites": [["Ag", "8f", 0.0186, 0.2044, 0.4427], ["H", "8f", 0.0821, 0.4076, 0.2383], ["H", "8f", 0.1651, 0.4587, 0.982], ["H", "8f", 0.1878, 0.39, 0.3436], ["H", "8f", 0.1946, 0.06, 0.9118], ["H", "8f", 0.2444, 0.2377, 0.8403], ["C", "8f", 0.065, 0.2557, 0.8433], ["C", "8f", 0.1038, 0.4169, 0.7744], ["C", "8f", 0.1667, 0.4443, 0.8728], ["C", "8f", 0.1622, 0.1384, 0.6954], ["C", "8f", 0.1976, 0.2103, 0.8399], ["O", "8f", 0.0361, 0.3662, 0.9186], ["O", "8f", 0.0667, 0.0276, 0.8245], ["O", "8f", 0.1137, 0.2879, 0.654], ["O", "8f", 0.1723, -0.0216, 0.6194]], "relaxed_in": "r²SCAN+rVV10", "starting_structure": "a measured one from the Crystallography Open Database"}, "ground_state": {"method": "r²SCAN+rVV10", "program": "dft", "energy_above_hull_meV_per_atom": 204, "magnetic_order": "none"}, "notes_on_the_results": {"notes": ["Without the coupling, neither edge is a threefold level that lies clear of the other bands, so no split-off energy is given.", "The remaining notes are on the crystal's structure and ground state.", "Its volume ends 7% smaller than in the measured structure from which it began. The calculation leaves out thermal and zero-point expansion."]}, "run_times": {"this_property": ["r²SCAN single point, 2 runs (60 atoms): 9 s (25 k-points) and 24 s (80 k-points) on 16 vCPUs (AMD EPYC).", "r²SCAN single point with band energies, 3 runs (60 atoms, 25 k-points): from 13 s (bands at 15 k-points) to 28 s (bands at 63 k-points) on 16 vCPUs (AMD EPYC), summing to 57 s.", "r²SCAN+SOC single point with band energies (60 atoms, 25 k-points, with a search for the band edges over many further k-points): 35 s on 16 vCPUs (AMD EPYC).", "Together these used 33 vCPU-minutes."]}}